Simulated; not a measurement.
{"formula": "HfTaNiSi2", "space_group": "C2/m", "property": "electric field gradients and quadrupole couplings", "method": {"name": "r²SCAN", "program": "our DFT code", "known_error": "In our tests on 74 crystals, 83 quadrupole couplings of various elements lay typically 10% from the measured ones, and within 25% four times in five, though small ones can be far off."}, "notes": ["The gradients are for atoms at rest. Vzz is the tensor's principal value of largest size. A coupling is the size of eQVzz/h, for the isotope's tabulated quadrupole moment Q (Stone, IAEA, INDC(NDS)-0833, 2021). A site's number counts its element's sites in the structure's order.", "Spin–orbit coupling is left out, which can move the gradients at and beside Hf and Ta. In our tests it moved some heavy elements' by next to nothing, and Bi's in Bi₂Se₃ by over half.", "The gradient at Ni is less sure than the known error says. In our repeats of gradients over 0.3 × 10²¹ V/m² that passed our other checks, our DFT code's and VASP's sizes differed by over a quarter at 17 of 48 sites of Ni and 12 of 44 of Ir, against 4% of all others."], "caution": "Some of these results are doubtful; see the notes after them.", "values": {"sites": {"Hf": {"Vzz_1e21_V_per_m2": -9.35, "asymmetry": 0.12, "Vzz_axis": "towards a neighbouring Ni", "isotope": "177Hf", "quadrupole_coupling_size_MHz": 762, "highest_NQR_line_MHz": 163}, "Ta": {"Vzz_1e21_V_per_m2": 12.4, "asymmetry": 0.78, "isotope": "181Ta", "quadrupole_coupling_size_MHz": 949, "highest_NQR_line_MHz": 190}, "Ni": {"Vzz_1e21_V_per_m2": 2.35, "asymmetry": 0.1, "isotope": "61Ni", "quadrupole_coupling_size_MHz": 9.19, "highest_NQR_line_MHz": 4.6}, "Si1": {"Vzz_1e21_V_per_m2": 3.35, "asymmetry": 0.63}, "Si2": {"Vzz_1e21_V_per_m2": 1.63, "asymmetry": 0.73}}}, "structure": {"cell": {"a": 9.449, "b": 3.813, "c": 9.235, "beta": 118.2}, "sites": [["Hf", "4i", 0.0075, 0, 0.1796], ["Ta", "4i", 0.1896, 0, 0.5996], ["Ni", "4i", 0.2862, 0, 0.1549], ["Si", "4i", 0.3497, 0, 0.9335], ["Si", "4i", 0.475, 0, 0.6129]], "relaxed_in": "r²SCAN", "starting_structure": "a calculated one from the Open Quantum Materials Database"}, "ground_state": {"method": "r²SCAN", "program": "our DFT code", "energy_above_hull_meV_per_atom": 34, "magnetic_order": "none"}, "notes_on_the_results": {"notes": ["At Ta, Ni, Si1 and Si2, a coarser mesh of k-points may change the gradient by up to a quarter, or by 0.04 × 10²¹ V/m² where it is small."]}, "run_times": {"this_property": ["Our DFT code, r²SCAN single point with electric field gradients, 2 runs (10 atoms): 21 s (1,512 k-points) and 44 s (3,024 k-points) on 16 vCPUs (AMD EPYC)."]}}